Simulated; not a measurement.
{"material": "amorphous Ti₀.₇Y₀.₃O₁.₈₅ on GaN", "family": "amorphous insulators on GaN and silicon carbide", "design": {"channel": "GaN", "host": "Ti", "guest": "Y", "share": 0.3, "nitrogen": 0}, "what": "one periodic stack of amorphous Ti₀.₇Y₀.₃O₁.₈₅ and GaN(0001), with two interfaces", "formula": "Ga120Ti28Y12H18N120O83", "method": "Quenched from the melt with the learned potential PET-MAD, and partly relaxed in r²SCAN with the channel's inner planes held. The barriers use this stack's line-up, HSE06 edges for the channel, and dielectric-dependent PBE0 edges for the vibrating glass. The channel is two mirrored halves, whose backs are capped with hydrogen and face each other across a gap.", "check_against_measurements": {"summary": "Barriers for holes were compared with 18 photoemission values from three groups, mostly of simple oxides on GaN. A change of insulator within one group's values was 0.63 eV off, against 1.03 eV for predicting no change, but among the metal oxides alone it was hardly better than predicting no change. Barriers for electrons failed the same check (1.6 eV off, no better than no change), and oxynitrides, the interface's own dipole and the other properties are unchecked.", "properties": {"barrier for holes": {"bar": "missed, with an error in a change of 0.63 eV, where 0.5 was allowed and predicting no change gives 1.03", "least_change_taken_as_resolved": "0.65 eV"}}, "failed": {"barrier for electrons": "an error in a change of 1.63 eV, against a bar of 0.50 and 1.60 for predicting no change"}}, "known_limit": "Against 12 measured cases on GaN and SiC, ten of this method's conduction edges were within about 0.8 eV, as often high as low. MgO's was about 3 eV too low, and that of an oxide of Al and Ti 1.5 eV too high. So a change in the barrier for electrons between insulators was no better than predicting none.", "caveats": ["By our own rule, a cell is partly crystallised if its cations' strongest Bragg peak is over half a perfect crystal's. Glassy ones have 0.15 to 0.4 of it, and some lie between.", "The hybrid's gaps of these glasses can miss those of real films by about 2 eV either way. Silica's is 9.9 eV against a measured 8.9 (Afanas'ev and Stesmans, 2000), and MgO's barriers on GaN are 2.3 eV for holes and 0.1 for electrons, against a measured 1.2 and 2.8 (Supardan and colleagues, 2019)."], "against_photoemission": "This very pair wasn't compared. In the check's TiO₂ on GaN, the insulator's conduction edge over the channel's valence edge is 0.53 eV above one group's measured value, and the barrier for holes is 0.34 eV above one group's measured value. This design may miss by another amount.", "quench_ps": 14.1, "partly_crystallised": false, "strongest_bragg_peak_of_the_cations": 0.35, "barriers_ev": {"electrons": 0.683, "holes": 1.067}, "r2scan_gap_at_one_k_point_ev": 2.261, "largest_force_left_ev_angstrom": 0.05, "structure_from_learned_potential": {"lattice_angstrom": [[9.567, 5.524, 0.0], [-9.567, 5.524, 0.0], [0.0, 0.0, 45.758]], "sites_fractional": [["Ga", 0.001, 0.5058, 0.6134], ["Ga", 0.1636, 0.8333, 0.6126], ["Ga", 0.0055, 0.0031, 0.6145], ["Ga", 0.1657, 0.3363, 0.6132], ["Ga", 0.3325, 0.6706, 0.6118], ["Ga", 0.3352, 0.1722, 0.6151], ["Ga", 0.4964, 0.5022, 0.6127], ["Ga", 0.664, 0.8319, 0.6133], ["Ga", 0.5044, 0.004, 0.6121], ["Ga", 0.6681, 0.3356, 0.6126], ["Ga", 0.8318, 0.6693, 0.6128], ["Ga", 0.8352, 0.1708, 0.6124], ["N", 0.166, 0.6669, 0.5981], ["N", 0.3349, 0.0043, 0.6006], ["N", 0.1697, 0.1721, 0.5995], ["N", 0.3309, 0.5019, 0.5989], ["N", 0.5005, 0.8358, 0.5983], ["N", 0.5009, 0.3371, 0.5995], ["N", 0.6634, 0.6668, 0.5984], ["N", 0.8345, 0.0008, 0.601], ["N", 0.6693, 0.1705, 0.5982], ["N", 0.834, 0.503, 0.5996], ["N", 0.9965, 0.8354, 0.5986], ["N", 0.0009, 0.3375, 0.599], ["Ga", 0.1664, 0.6663, 0.5561], ["Ga", 0.3335, 0.0009, 0.5571], ["Ga", 0.1674, 0.1675, 0.5569], ["Ga", 0.3329, 0.5, 0.5564], ["Ga", 0.5003, 0.8335, 0.5561], ["Ga", 0.4998, 0.3336, 0.5568], ["Ga", 0.6661, 0.6665, 0.5563], ["Ga", 0.8338, 0.9997, 0.5572], ["Ga", 0.6671, 0.1672, 0.556], ["Ga", 0.8336, 0.5005, 0.5566], ["Ga", 0.9992, 0.8336, 0.5565], ["Ga", 0.0005, 0.3343, 0.5565], ["N", 0.0, 0.5, 0.5424], ["N", 0.1667, 0.8333, 0.5424], ["N", 0.0, 0.0, 0.5424], ["N", 0.1667, 0.3333, 0.5424], ["N", 0.3333, 0.6667, 0.5424], ["N", 0.3333, 0.1667, 0.5424], ["N", 0.5, 0.5, 0.5424], ["N", 0.6667, 0.8333, 0.5424], ["N", 0.5, 0.0, 0.5424], ["N", 0.6667, 0.3333, 0.5424], ["N", 0.8333, 0.6667, 0.5424], ["N", 0.8333, 0.1667, 0.5424], ["Ga", 0.0, 0.5, 0.4996], ["Ga", 0.1667, 0.8333, 0.4996], ["Ga", 0.0, 0.0, 0.4996], ["Ga", 0.1667, 0.3333, 0.4996], ["Ga", 0.3333, 0.6667, 0.4996], ["Ga", 0.3333, 0.1667, 0.4996], ["Ga", 0.5, 0.5, 0.4996], ["Ga", 0.6667, 0.8333, 0.4996], ["Ga", 0.5, 0.0, 0.4996], ["Ga", 0.6667, 0.3333, 0.4996], ["Ga", 0.8333, 0.6667, 0.4996], ["Ga", 0.8333, 0.1667, 0.4996], ["N", 0.1667, 0.6667, 0.4857], ["N", 0.3333, 1.0, 0.4857], ["N", 0.1667, 0.1667, 0.4857], ["N", 0.3333, 0.5, 0.4857], ["N", 0.5, 0.8333, 0.4857], ["N", 0.5, 0.3333, 0.4857], ["N", 0.6667, 0.6667, 0.4857], ["N", 0.8333, 1.0, 0.4857], ["N", 0.6667, 0.1667, 0.4857], ["N", 0.8333, 0.5, 0.4857], ["N", 0.0, 0.8333, 0.4857], ["N", 1.0, 0.3333, 0.4857], ["Ga", 0.1667, 0.6667, 0.4429], ["Ga", 0.3333, 1.0, 0.4429], ["Ga", 0.1667, 0.1667, 0.4429], ["Ga", 0.3333, 0.5, 0.4429], ["Ga", 0.5, 0.8333, 0.4429], ["Ga", 0.5, 0.3333, 0.4429], ["Ga", 0.6667, 0.6667, 0.4429], ["Ga", 0.8333, 1.0, 0.4429], ["Ga", 0.6667, 0.1667, 0.4429], ["Ga", 0.8333, 0.5, 0.4429], ["Ga", 0.0, 0.8333, 0.4429], ["Ga", 1.0, 0.3333, 0.4429], ["N", 0.0, 0.5, 0.4289], ["N", 0.1667, 0.8333, 0.4289], ["N", 0.0, 0.0, 0.4289], ["N", 0.1667, 0.3333, 0.4289], ["N", 0.3333, 0.6667, 0.4289], ["N", 0.3333, 0.1667, 0.4289], ["N", 0.5, 0.5, 0.4289], ["N", 0.6667, 0.8333, 0.4289], ["N", 0.5, 0.0, 0.4289], ["N", 0.6667, 0.3333, 0.4289], ["N", 0.8333, 0.6667, 0.4289], ["N", 0.8333, 0.1667, 0.4289], ["Ga", 0.0, 0.5, 0.3861], ["Ga", 0.1667, 0.8333, 0.3861], ["Ga", 0.0, 0.0, 0.3861], ["Ga", 0.1667, 0.3333, 0.3861], ["Ga", 0.3333, 0.6667, 0.3861], ["Ga", 0.3333, 0.1667, 0.3861], ["Ga", 0.5, 0.5, 0.3861], ["Ga", 0.6667, 0.8333, 0.3861], ["Ga", 0.5, 0.0, 0.3861], ["Ga", 0.6667, 0.3333, 0.3861], ["Ga", 0.8333, 0.6667, 0.3861], ["Ga", 0.8333, 0.1667, 0.3861], ["N", 0.1667, 0.6667, 0.3721], ["N", 0.3333, 1.0, 0.3721], ["N", 0.1667, 0.1667, 0.3721], ["N", 0.3333, 0.5, 0.3721], ["N", 0.5, 0.8333, 0.3721], ["N", 0.5, 0.3333, 0.3721], ["N", 0.6667, 0.6667, 0.3721], ["N", 0.8333, 1.0, 0.3721], ["N", 0.6667, 0.1667, 0.3721], ["N", 0.8333, 0.5, 0.3721], ["N", 0.0, 0.8333, 0.3721], ["N", 1.0, 0.3333, 0.3721], ["H", 0.3333, 1.0, 0.3499], ["H", 0.1667, 0.1667, 0.3499], ["H", 0.3333, 0.5, 0.3499], ["H", 0.5, 0.8333, 0.3499], ["H", 0.6667, 0.6667, 0.3499], ["H", 0.6667, 0.1667, 0.3499], ["H", 0.8333, 0.5, 0.3499], ["H", 0.0, 0.8333, 0.3499], ["H", 1.0, 0.3333, 0.3499], ["Ga", 0.9976, 0.4987, 0.0004], ["Ga", 0.1623, 0.8294, 0.999], ["Ga", 0.0001, 0.9975, 0.0009], ["Ga", 0.166, 0.3298, 0.9998], ["Ga", 0.3275, 0.6651, 0.998], ["Ga", 0.3304, 0.1637, 0.9996], ["Ga", 0.4978, 0.497, 0.9988], ["Ga", 0.6722, 0.8366, 0.9972], ["Ga", 0.5019, 0.0002, 0.9999], ["Ga", 0.6663, 0.336, 0.0009], ["Ga", 0.8316, 0.6663, 0.0008], ["Ga", 0.8335, 0.1639, 0.0011], ["N", 0.1651, 0.6663, 0.0141], ["N", 0.3319, 0.9958, 0.0131], ["N", 0.1657, 0.1645, 0.0147], ["N", 0.3316, 0.5007, 0.0129], ["N", 0.5, 0.8308, 0.0116], ["N", 0.4974, 0.3305, 0.0138], ["N", 0.6636, 0.6664, 0.013], ["N", 0.8349, 0.9992, 0.0146], ["N", 0.6669, 0.1679, 0.0142], ["N", 0.832, 0.5004, 0.0144], ["N", 0.9998, 0.8315, 0.0146], ["N", 0.0, 0.3325, 0.0136], ["Ga", 0.1671, 0.6671, 0.0565], ["Ga", 0.3329, 0.9993, 0.0561], ["Ga", 0.1667, 0.1665, 0.0569], ["Ga", 0.3333, 0.5004, 0.0559], ["Ga", 0.5002, 0.8325, 0.0555], ["Ga", 0.4994, 0.333, 0.0565], ["Ga", 0.666, 0.667, 0.056], ["Ga", 0.8334, 0.9994, 0.0569], ["Ga", 0.6666, 0.1669, 0.0568], ["Ga", 0.8334, 0.5003, 0.0569], ["Ga", 0.0005, 0.8333, 0.0569], ["Ga", 0.0004, 0.3333, 0.0565], ["N", 0.0, 0.5, 0.0707], ["N", 0.1667, 0.8333, 0.0707], ["N", 0.0, 0.0, 0.0707], ["N", 0.1667, 0.3333, 0.0707], ["N", 0.3333, 0.6667, 0.0707], ["N", 0.3333, 0.1667, 0.0707], ["N", 0.5, 0.5, 0.0707], ["N", 0.6667, 0.8333, 0.0707], ["N", 0.5, 0.0, 0.0707], ["N", 0.6667, 0.3333, 0.0707], ["N", 0.8333, 0.6667, 0.0707], ["N", 0.8333, 0.1667, 0.0707], ["Ga", 0.0, 0.5, 0.1135], ["Ga", 0.1667, 0.8333, 0.1135], ["Ga", 0.0, 0.0, 0.1135], ["Ga", 0.1667, 0.3333, 0.1135], ["Ga", 0.3333, 0.6667, 0.1135], ["Ga", 0.3333, 0.1667, 0.1135], ["Ga", 0.5, 0.5, 0.1135], ["Ga", 0.6667, 0.8333, 0.1135], ["Ga", 0.5, 0.0, 0.1135], ["Ga", 0.6667, 0.3333, 0.1135], ["Ga", 0.8333, 0.6667, 0.1135], ["Ga", 0.8333, 0.1667, 0.1135], ["N", 0.1667, 0.6667, 0.1275], ["N", 0.3333, 1.0, 0.1275], ["N", 0.1667, 0.1667, 0.1275], ["N", 0.3333, 0.5, 0.1275], ["N", 0.5, 0.8333, 0.1275], ["N", 0.5, 0.3333, 0.1275], ["N", 0.6667, 0.6667, 0.1275], ["N", 0.8333, 1.0, 0.1275], ["N", 0.6667, 0.1667, 0.1275], ["N", 0.8333, 0.5, 0.1275], ["N", 0.0, 0.8333, 0.1275], ["N", 1.0, 0.3333, 0.1275], ["Ga", 0.1667, 0.6667, 0.1703], ["Ga", 0.3333, 1.0, 0.1703], ["Ga", 0.1667, 0.1667, 0.1703], ["Ga", 0.3333, 0.5, 0.1703], ["Ga", 0.5, 0.8333, 0.1703], ["Ga", 0.5, 0.3333, 0.1703], ["Ga", 0.6667, 0.6667, 0.1703], ["Ga", 0.8333, 1.0, 0.1703], ["Ga", 0.6667, 0.1667, 0.1703], ["Ga", 0.8333, 0.5, 0.1703], ["Ga", 0.0, 0.8333, 0.1703], ["Ga", 1.0, 0.3333, 0.1703], ["N", 0.0, 0.5, 0.1843], ["N", 0.1667, 0.8333, 0.1843], ["N", 0.0, 0.0, 0.1843], ["N", 0.1667, 0.3333, 0.1843], ["N", 0.3333, 0.6667, 0.1843], ["N", 0.3333, 0.1667, 0.1843], ["N", 0.5, 0.5, 0.1843], ["N", 0.6667, 0.8333, 0.1843], ["N", 0.5, 0.0, 0.1843], ["N", 0.6667, 0.3333, 0.1843], ["N", 0.8333, 0.6667, 0.1843], ["N", 0.8333, 0.1667, 0.1843], ["Ga", 0.0, 0.5, 0.227], ["Ga", 0.1667, 0.8333, 0.227], ["Ga", 0.0, 0.0, 0.227], ["Ga", 0.1667, 0.3333, 0.227], ["Ga", 0.3333, 0.6667, 0.227], ["Ga", 0.3333, 0.1667, 0.227], ["Ga", 0.5, 0.5, 0.227], ["Ga", 0.6667, 0.8333, 0.227], ["Ga", 0.5, 0.0, 0.227], ["Ga", 0.6667, 0.3333, 0.227], ["Ga", 0.8333, 0.6667, 0.227], ["Ga", 0.8333, 0.1667, 0.227], ["N", 0.1667, 0.6667, 0.241], ["N", 0.3333, 1.0, 0.241], ["N", 0.1667, 0.1667, 0.241], ["N", 0.3333, 0.5, 0.241], ["N", 0.5, 0.8333, 0.241], ["N", 0.5, 0.3333, 0.241], ["N", 0.6667, 0.6667, 0.241], ["N", 0.8333, 1.0, 0.241], ["N", 0.6667, 0.1667, 0.241], ["N", 0.8333, 0.5, 0.241], ["N", 0.0, 0.8333, 0.241], ["N", 1.0, 0.3333, 0.241], ["H", 0.3333, 1.0, 0.2633], ["H", 0.1667, 0.1667, 0.2633], ["H", 0.3333, 0.5, 0.2633], ["H", 0.5, 0.8333, 0.2633], ["H", 0.6667, 0.6667, 0.2633], ["H", 0.6667, 0.1667, 0.2633], ["H", 0.8333, 0.5, 0.2633], ["H", 0.0, 0.8333, 0.2633], ["H", 1.0, 0.3333, 0.2633], ["O", 0.2261, 0.7001, 0.8101], ["O", 0.6491, 0.3068, 0.6527], ["Ti", 0.7497, 0.7864, 0.7992], ["O", 0.2686, 0.2268, 0.8239], ["O", 0.7293, 0.4948, 0.8271], ["Y", 0.2894, 0.553, 0.7452], ["Ti", 0.686, 0.6272, 0.7405], ["O", 0.9734, 0.6543, 0.9144], ["O", 0.0413, 0.0993, 0.709], ["O", 0.3739, 0.867, 0.6977], ["Ti", 0.8139, 0.019, 0.9316], ["O", 0.4212, 0.7525, 0.7692], ["O", 0.3701, 0.0197, 0.8787], ["O", 0.0115, 0.9895, 0.9599], ["Ti", 0.6517, 0.6467, 0.674], ["Y", 0.2637, 0.1535, 0.8713], ["Ti", 0.678, 0.7434, 0.8957], ["Ti", 0.8887, 0.313, 0.7491], ["O", 0.8125, 0.1536, 0.9609], ["O", 0.3524, 0.2019, 0.6556], ["O", 0.78, 0.6467, 0.6517], ["O", 0.7163, 0.8812, 0.9584], ["O", 0.5195, 0.3358, 0.8628], ["O", 0.3192, 0.292, 0.9123], ["O", 0.8716, 0.279, 0.7053], ["O", 0.2666, 0.4962, 0.7983], ["Ti", 0.6912, 0.1348, 0.6777], ["O", 0.1746, 0.6819, 0.7463], ["Y", 0.9805, 0.3067, 0.8858], ["O", 0.0563, 0.3943, 0.8333], ["O", 0.1297, 0.4925, 0.9102], ["O", 0.1591, 0.5111, 0.6977], ["Y", 0.1318, 0.717, 0.6894], ["O", 0.5628, 0.1686, 0.6987], ["Ti", 0.1632, 0.0935, 0.6847], ["O", 0.6336, 0.7929, 0.6534], ["O", 0.7247, 0.5818, 0.8826], ["O", 0.6758, 0.3429, 0.9594], ["O", 0.8522, 0.201, 0.6528], ["O", 0.8612, 0.8394, 0.9109], ["O", 0.6738, 0.8939, 0.8092], ["Ti", 0.5905, 0.5439, 0.8465], ["O", 0.5241, 0.5899, 0.9082], ["Y", 0.5557, 0.4008, 0.9229], ["Ti", 0.3204, 0.5013, 0.6787], ["Ti", 0.9707, 0.8164, 0.938], ["O", 0.2916, 0.6504, 0.9572], ["O", 0.3216, 0.2539, 0.765], ["O", 0.1465, 0.8162, 0.9574], ["O", 0.5523, 0.1861, 0.9138], ["Y", 0.3284, 0.9887, 0.9303], ["O", 0.4137, 0.8219, 0.8572], ["O", 0.8714, 0.4733, 0.7466], ["Y", 0.4447, 0.7078, 0.8197], ["Y", 0.8275, 0.9782, 0.725], ["O", 0.9136, 0.8249, 0.8183], ["O", 0.0563, 0.0274, 0.653], ["O", 0.1287, 0.7928, 0.6498], ["O", 0.9718, 0.7181, 0.72], ["Ti", 0.6701, 0.1881, 0.9431], ["O", 0.1948, 0.9543, 0.6991], ["O", 0.7477, 0.8141, 0.7592], ["O", 0.9956, 0.1426, 0.9168], ["O", 0.7392, 0.7476, 0.7073], ["Ti", 0.2615, 0.8358, 0.8662], ["Y", 0.5795, 0.0246, 0.8809], ["Ti", 0.6536, 0.3154, 0.8436], ["Ti", 0.748, 0.4458, 0.7839], ["O", 0.8071, 0.3126, 0.7875], ["O", 0.1757, 0.3094, 0.9597], ["O", 0.1435, 0.2704, 0.8659], ["O", 0.4861, 0.4776, 0.9593], ["O", 0.0536, 0.6986, 0.8558], ["O", 0.2462, 0.7845, 0.9048], ["O", 0.5548, 0.0033, 0.6511], ["Ti", 0.521, 0.302, 0.6789], ["O", 0.8362, 0.406, 0.8727], ["O", 0.434, 0.9636, 0.801], ["O", 0.6676, 0.9039, 0.9021], ["O", 0.5954, 0.6159, 0.8079], ["O", 0.646, 0.7294, 0.8562], ["O", 0.5683, 0.2523, 0.8069], ["Ti", 0.3098, 0.8238, 0.776], ["O", 0.1552, 0.0131, 0.9112], ["O", 0.4702, 0.5013, 0.654], ["O", 0.1609, 0.3583, 0.6545], ["O", 0.3048, 0.1396, 0.9597], ["Ti", 0.1609, 0.1555, 0.9369], ["O", 0.7689, 0.1592, 0.9098], ["Ti", 0.0534, 0.7845, 0.8176], ["O", 0.9892, 0.4926, 0.6547], ["Ti", 0.2306, 0.3646, 0.8319], ["O", 0.5022, 0.5574, 0.7477], ["O", 0.3421, 0.6811, 0.6525], ["O", 0.6831, 0.1579, 0.8449], ["Ti", 0.0909, 0.5027, 0.8022], ["O", 0.6128, 0.4096, 0.7551], ["O", 0.5172, 0.0281, 0.9591], ["Ti", 0.4891, 0.8197, 0.6761], ["Y", 0.336, 0.1059, 0.7959], ["O", 0.2036, 0.9437, 0.8352], ["O", 0.5984, 0.4731, 0.6995], ["O", 0.4592, 0.6685, 0.6984], ["Ti", 0.3746, 0.0275, 0.7135], ["O", 0.8431, 0.6908, 0.9608], ["O", 0.6679, 0.9818, 0.6965], ["O", 0.0015, 0.5119, 0.9606], ["O", 0.7942, 0.1172, 0.7555], ["Ti", 0.1259, 0.6262, 0.9351], ["Ti", 0.0081, 0.3675, 0.6754], ["Ti", 0.4323, 0.3571, 0.7383], ["O", 0.3676, 0.0013, 0.7513], ["Ti", 0.8956, 0.5882, 0.879], ["O", 0.9717, 0.5836, 0.7983], ["Ti", 0.9999, 0.673, 0.7543], ["Y", 0.3223, 0.4932, 0.932], ["O", 0.8104, 0.6416, 0.7716], ["Y", 0.6619, 0.0855, 0.7978], ["O", 0.0648, 0.4018, 0.7633], ["O", 0.1277, 0.8479, 0.7799], ["O", 0.3119, 0.403, 0.7107], ["O", 0.3723, 0.2072, 0.7096], ["O", 0.4009, 0.5019, 0.8471]]}, "structure_after_r2scan": {"lattice_angstrom": [[9.567, 5.524, 0.0], [-9.567, 5.524, 0.0], [0.0, 0.0, 45.758]], "sites_fractional": [["Ga", 0.0012, 0.5041, 0.6133], ["Ga", 0.1657, 0.8336, 0.6124], ["Ga", 0.0063, 0.0016, 0.6149], ["Ga", 0.1661, 0.3357, 0.6131], ["Ga", 0.3323, 0.6698, 0.6125], ["Ga", 0.3353, 0.1705, 0.6151], ["Ga", 0.4965, 0.5013, 0.6125], ["Ga", 0.6648, 0.8304, 0.6135], ["Ga", 0.5045, 0.002, 0.612], ["Ga", 0.6677, 0.3325, 0.6131], ["Ga", 0.8306, 0.6668, 0.613], ["Ga", 0.8364, 0.17, 0.6122], ["N", 0.1663, 0.666, 0.5983], ["N", 0.3369, 0.0047, 0.6001], ["N", 0.1698, 0.1708, 0.5998], ["N", 0.3312, 0.5016, 0.599], ["N", 0.5008, 0.8337, 0.5986], ["N", 0.5016, 0.336, 0.5998], ["N", 0.6639, 0.6657, 0.5984], ["N", 0.8354, 0.9998, 0.6012], ["N", 0.6699, 0.1686, 0.5982], ["N", 0.8334, 0.5006, 0.5998], ["N", 0.9967, 0.8333, 0.5991], ["N", 0.0017, 0.337, 0.5989], ["Ga", 0.1666, 0.6663, 0.5562], ["Ga", 0.334, 0.0011, 0.557], ["Ga", 0.1673, 0.1673, 0.557], ["Ga", 0.3329, 0.5002, 0.5564], ["Ga", 0.5002, 0.8331, 0.5563], ["Ga", 0.5, 0.3335, 0.5569], ["Ga", 0.6663, 0.6665, 0.5563], ["Ga", 0.8339, 0.9995, 0.5573], ["Ga", 0.6671, 0.167, 0.556], ["Ga", 0.8335, 0.5002, 0.5568], ["Ga", 0.9992, 0.8334, 0.5567], ["Ga", 0.0007, 0.3344, 0.5564], ["N", 0.0, 0.5, 0.5424], ["N", 0.1667, 0.8333, 0.5424], ["N", 0.0, 0.0, 0.5424], ["N", 0.1667, 0.3333, 0.5424], ["N", 0.3333, 0.6667, 0.5424], ["N", 0.3333, 0.1667, 0.5424], ["N", 0.5, 0.5, 0.5424], ["N", 0.6667, 0.8333, 0.5424], ["N", 0.5, 0.0, 0.5424], ["N", 0.6667, 0.3333, 0.5424], ["N", 0.8333, 0.6667, 0.5424], ["N", 0.8333, 0.1667, 0.5424], ["Ga", 0.0, 0.5, 0.4996], ["Ga", 0.1667, 0.8333, 0.4996], ["Ga", 0.0, 0.0, 0.4996], ["Ga", 0.1667, 0.3333, 0.4996], ["Ga", 0.3333, 0.6667, 0.4996], ["Ga", 0.3333, 0.1667, 0.4996], ["Ga", 0.5, 0.5, 0.4996], ["Ga", 0.6667, 0.8333, 0.4996], ["Ga", 0.5, 0.0, 0.4996], ["Ga", 0.6667, 0.3333, 0.4996], ["Ga", 0.8333, 0.6667, 0.4996], ["Ga", 0.8333, 0.1667, 0.4996], ["N", 0.1667, 0.6667, 0.4857], ["N", 0.3333, 1.0, 0.4857], ["N", 0.1667, 0.1667, 0.4857], ["N", 0.3333, 0.5, 0.4857], ["N", 0.5, 0.8333, 0.4857], ["N", 0.5, 0.3333, 0.4857], ["N", 0.6667, 0.6667, 0.4857], ["N", 0.8333, 1.0, 0.4857], ["N", 0.6667, 0.1667, 0.4857], ["N", 0.8333, 0.5, 0.4857], ["N", 0.0, 0.8333, 0.4857], ["N", 1.0, 0.3333, 0.4857], ["Ga", 0.1667, 0.6667, 0.4429], ["Ga", 0.3333, 1.0, 0.4429], ["Ga", 0.1667, 0.1667, 0.4429], ["Ga", 0.3333, 0.5, 0.4429], ["Ga", 0.5, 0.8333, 0.4429], ["Ga", 0.5, 0.3333, 0.4429], ["Ga", 0.6667, 0.6667, 0.4429], ["Ga", 0.8333, 1.0, 0.4429], ["Ga", 0.6667, 0.1667, 0.4429], ["Ga", 0.8333, 0.5, 0.4429], ["Ga", 0.0, 0.8333, 0.4429], ["Ga", 1.0, 0.3333, 0.4429], ["N", 0.0, 0.5, 0.4289], ["N", 0.1667, 0.8333, 0.4289], ["N", 0.0, 0.0, 0.4289], ["N", 0.1667, 0.3333, 0.4289], ["N", 0.3333, 0.6667, 0.4289], ["N", 0.3333, 0.1667, 0.4289], ["N", 0.5, 0.5, 0.4289], ["N", 0.6667, 0.8333, 0.4289], ["N", 0.5, 0.0, 0.4289], ["N", 0.6667, 0.3333, 0.4289], ["N", 0.8333, 0.6667, 0.4289], ["N", 0.8333, 0.1667, 0.4289], ["Ga", 0.0, 0.5, 0.3861], ["Ga", 0.1667, 0.8333, 0.3861], ["Ga", 0.0, 0.0, 0.3861], ["Ga", 0.1667, 0.3333, 0.3861], ["Ga", 0.3333, 0.6667, 0.3861], ["Ga", 0.3333, 0.1667, 0.3861], ["Ga", 0.5, 0.5, 0.3861], ["Ga", 0.6667, 0.8333, 0.3861], ["Ga", 0.5, 0.0, 0.3861], ["Ga", 0.6667, 0.3333, 0.3861], ["Ga", 0.8333, 0.6667, 0.3861], ["Ga", 0.8333, 0.1667, 0.3861], ["N", 0.1667, 0.6667, 0.3721], ["N", 0.3333, 1.0, 0.3721], ["N", 0.1667, 0.1667, 0.3721], ["N", 0.3333, 0.5, 0.3721], ["N", 0.5, 0.8333, 0.3721], ["N", 0.5, 0.3333, 0.3721], ["N", 0.6667, 0.6667, 0.3721], ["N", 0.8333, 1.0, 0.3721], ["N", 0.6667, 0.1667, 0.3721], ["N", 0.8333, 0.5, 0.3721], ["N", 0.0, 0.8333, 0.3721], ["N", 1.0, 0.3333, 0.3721], ["H", 0.3333, 1.0, 0.3499], ["H", 0.1667, 0.1667, 0.3499], ["H", 0.3333, 0.5, 0.3499], ["H", 0.5, 0.8333, 0.3499], ["H", 0.6667, 0.6667, 0.3499], ["H", 0.6667, 0.1667, 0.3499], ["H", 0.8333, 0.5, 0.3499], ["H", 0.0, 0.8333, 0.3499], ["H", 1.0, 0.3333, 0.3499], ["Ga", 0.998, 0.4988, 0.0006], ["Ga", 0.1625, 0.8292, 0.9994], ["Ga", 0.0016, 0.9977, 0.0014], ["Ga", 0.1666, 0.3295, 0.9996], ["Ga", 0.3272, 0.664, 0.9983], ["Ga", 0.3336, 0.1655, 0.9985], ["Ga", 0.4969, 0.4968, 0.0], ["Ga", 0.6713, 0.8358, 0.9982], ["Ga", 0.5013, 0.9987, 0.0005], ["Ga", 0.6671, 0.3338, 0.0013], ["Ga", 0.8324, 0.6669, 0.0015], ["Ga", 0.834, 0.1632, 0.0008], ["N", 0.1653, 0.6662, 0.0142], ["N", 0.332, 0.9969, 0.0129], ["N", 0.1686, 0.1651, 0.0143], ["N", 0.3304, 0.4999, 0.0134], ["N", 0.4993, 0.8295, 0.0122], ["N", 0.499, 0.3305, 0.0141], ["N", 0.664, 0.6663, 0.0134], ["N", 0.8359, 0.999, 0.0147], ["N", 0.6674, 0.1661, 0.0145], ["N", 0.8321, 0.4999, 0.0144], ["N", 0.0007, 0.8319, 0.0151], ["N", 0.0003, 0.332, 0.0134], ["Ga", 0.167, 0.6671, 0.0566], ["Ga", 0.3328, 0.9997, 0.056], ["Ga", 0.1674, 0.1667, 0.0566], ["Ga", 0.3327, 0.5003, 0.0562], ["Ga", 0.4998, 0.8322, 0.0558], ["Ga", 0.4994, 0.3326, 0.0566], ["Ga", 0.666, 0.6669, 0.0563], ["Ga", 0.8336, 0.9997, 0.0569], ["Ga", 0.6668, 0.1666, 0.0569], ["Ga", 0.8333, 0.5001, 0.057], ["Ga", 0.0007, 0.8334, 0.0571], ["Ga", 0.0004, 0.3332, 0.0564], ["N", 0.0, 0.5, 0.0707], ["N", 0.1667, 0.8333, 0.0707], ["N", 0.0, 0.0, 0.0707], ["N", 0.1667, 0.3333, 0.0707], ["N", 0.3333, 0.6667, 0.0707], ["N", 0.3333, 0.1667, 0.0707], ["N", 0.5, 0.5, 0.0707], ["N", 0.6667, 0.8333, 0.0707], ["N", 0.5, 0.0, 0.0707], ["N", 0.6667, 0.3333, 0.0707], ["N", 0.8333, 0.6667, 0.0707], ["N", 0.8333, 0.1667, 0.0707], ["Ga", 0.0, 0.5, 0.1135], ["Ga", 0.1667, 0.8333, 0.1135], ["Ga", 0.0, 0.0, 0.1135], ["Ga", 0.1667, 0.3333, 0.1135], ["Ga", 0.3333, 0.6667, 0.1135], ["Ga", 0.3333, 0.1667, 0.1135], ["Ga", 0.5, 0.5, 0.1135], ["Ga", 0.6667, 0.8333, 0.1135], ["Ga", 0.5, 0.0, 0.1135], ["Ga", 0.6667, 0.3333, 0.1135], ["Ga", 0.8333, 0.6667, 0.1135], ["Ga", 0.8333, 0.1667, 0.1135], ["N", 0.1667, 0.6667, 0.1275], ["N", 0.3333, 1.0, 0.1275], ["N", 0.1667, 0.1667, 0.1275], ["N", 0.3333, 0.5, 0.1275], ["N", 0.5, 0.8333, 0.1275], ["N", 0.5, 0.3333, 0.1275], ["N", 0.6667, 0.6667, 0.1275], ["N", 0.8333, 1.0, 0.1275], ["N", 0.6667, 0.1667, 0.1275], ["N", 0.8333, 0.5, 0.1275], ["N", 0.0, 0.8333, 0.1275], ["N", 1.0, 0.3333, 0.1275], ["Ga", 0.1667, 0.6667, 0.1703], ["Ga", 0.3333, 1.0, 0.1703], ["Ga", 0.1667, 0.1667, 0.1703], ["Ga", 0.3333, 0.5, 0.1703], ["Ga", 0.5, 0.8333, 0.1703], ["Ga", 0.5, 0.3333, 0.1703], ["Ga", 0.6667, 0.6667, 0.1703], ["Ga", 0.8333, 1.0, 0.1703], ["Ga", 0.6667, 0.1667, 0.1703], ["Ga", 0.8333, 0.5, 0.1703], ["Ga", 0.0, 0.8333, 0.1703], ["Ga", 1.0, 0.3333, 0.1703], ["N", 0.0, 0.5, 0.1843], ["N", 0.1667, 0.8333, 0.1843], ["N", 0.0, 0.0, 0.1843], ["N", 0.1667, 0.3333, 0.1843], ["N", 0.3333, 0.6667, 0.1843], ["N", 0.3333, 0.1667, 0.1843], ["N", 0.5, 0.5, 0.1843], ["N", 0.6667, 0.8333, 0.1843], ["N", 0.5, 0.0, 0.1843], ["N", 0.6667, 0.3333, 0.1843], ["N", 0.8333, 0.6667, 0.1843], ["N", 0.8333, 0.1667, 0.1843], ["Ga", 0.0, 0.5, 0.227], ["Ga", 0.1667, 0.8333, 0.227], ["Ga", 0.0, 0.0, 0.227], ["Ga", 0.1667, 0.3333, 0.227], ["Ga", 0.3333, 0.6667, 0.227], ["Ga", 0.3333, 0.1667, 0.227], ["Ga", 0.5, 0.5, 0.227], ["Ga", 0.6667, 0.8333, 0.227], ["Ga", 0.5, 0.0, 0.227], ["Ga", 0.6667, 0.3333, 0.227], ["Ga", 0.8333, 0.6667, 0.227], ["Ga", 0.8333, 0.1667, 0.227], ["N", 0.1667, 0.6667, 0.241], ["N", 0.3333, 1.0, 0.241], ["N", 0.1667, 0.1667, 0.241], ["N", 0.3333, 0.5, 0.241], ["N", 0.5, 0.8333, 0.241], ["N", 0.5, 0.3333, 0.241], ["N", 0.6667, 0.6667, 0.241], ["N", 0.8333, 1.0, 0.241], ["N", 0.6667, 0.1667, 0.241], ["N", 0.8333, 0.5, 0.241], ["N", 0.0, 0.8333, 0.241], ["N", 1.0, 0.3333, 0.241], ["H", 0.3333, 1.0, 0.2633], ["H", 0.1667, 0.1667, 0.2633], ["H", 0.3333, 0.5, 0.2633], ["H", 0.5, 0.8333, 0.2633], ["H", 0.6667, 0.6667, 0.2633], ["H", 0.6667, 0.1667, 0.2633], ["H", 0.8333, 0.5, 0.2633], ["H", 0.0, 0.8333, 0.2633], ["H", 1.0, 0.3333, 0.2633], ["O", 0.2204, 0.6904, 0.8108], ["O", 0.6496, 0.2947, 0.6531], ["Ti", 0.7507, 0.7923, 0.8002], ["O", 0.2504, 0.2102, 0.8233], ["O", 0.7098, 0.4707, 0.8232], ["Y", 0.2799, 0.5383, 0.7461], ["Ti", 0.6798, 0.6344, 0.7424], ["O", 0.9761, 0.6625, 0.9152], ["O", 0.047, 0.0919, 0.7101], ["O", 0.3825, 0.8637, 0.699], ["Ti", 0.8033, 0.9965, 0.9303], ["O", 0.418, 0.738, 0.7701], ["O", 0.3671, 0.0136, 0.8783], ["O", 0.0189, 0.991, 0.9608], ["Ti", 0.6506, 0.64, 0.6743], ["Y", 0.2591, 0.1463, 0.8705], ["Ti", 0.6725, 0.7289, 0.895], ["Ti", 0.8804, 0.3045, 0.7486], ["O", 0.8123, 0.1478, 0.9607], ["O", 0.3507, 0.1962, 0.6559], ["O", 0.7795, 0.6409, 0.6521], ["O", 0.7077, 0.8752, 0.9592], ["O", 0.5139, 0.3329, 0.8631], ["O", 0.3052, 0.2844, 0.9115], ["O", 0.8751, 0.2752, 0.7054], ["O", 0.2592, 0.4862, 0.798], ["Ti", 0.6916, 0.1337, 0.6763], ["O", 0.1755, 0.6734, 0.7469], ["Y", 0.9763, 0.3023, 0.8864], ["O", 0.0508, 0.3901, 0.834], ["O", 0.1289, 0.4887, 0.9111], ["O", 0.1612, 0.5063, 0.6982], ["Y", 0.1451, 0.7142, 0.6874], ["O", 0.5672, 0.1652, 0.6997], ["Ti", 0.1649, 0.0845, 0.6849], ["O", 0.6371, 0.7897, 0.6535], ["O", 0.7411, 0.6003, 0.8759], ["O", 0.6698, 0.3276, 0.9601], ["O", 0.8552, 0.2027, 0.6525], ["O", 0.8522, 0.8444, 0.9133], ["O", 0.6744, 0.8961, 0.8116], ["Ti", 0.5879, 0.5369, 0.8456], ["O", 0.5316, 0.5702, 0.9089], ["Y", 0.5235, 0.3608, 0.9285], ["Ti", 0.3231, 0.4989, 0.6787], ["Ti", 0.9743, 0.817, 0.9379], ["O", 0.2903, 0.6466, 0.9575], ["O", 0.3204, 0.2501, 0.7645], ["O", 0.1491, 0.8178, 0.9581], ["O", 0.5473, 0.1702, 0.9139], ["Y", 0.328, 0.984, 0.9304], ["O", 0.4092, 0.8123, 0.8579], ["O", 0.8759, 0.4745, 0.7457], ["Y", 0.4421, 0.7016, 0.8202], ["Y", 0.8296, 0.9773, 0.7245], ["O", 0.9106, 0.8165, 0.8192], ["O", 0.0531, 0.0214, 0.6538], ["O", 0.154, 0.8135, 0.6503], ["O", 0.9856, 0.715, 0.7171], ["Ti", 0.6688, 0.1742, 0.9433], ["O", 0.2023, 0.9513, 0.7007], ["O", 0.7391, 0.8162, 0.7602], ["O", 0.9926, 0.1373, 0.9168], ["O", 0.7394, 0.7416, 0.7084], ["Ti", 0.259, 0.8289, 0.8663], ["Y", 0.5771, 0.0171, 0.8802], ["Ti", 0.628, 0.2944, 0.8405], ["Ti", 0.76, 0.4589, 0.7812], ["O", 0.7787, 0.3006, 0.7846], ["O", 0.1743, 0.3078, 0.9596], ["O", 0.1394, 0.2661, 0.866], ["O", 0.4766, 0.4733, 0.9609], ["O", 0.0533, 0.6897, 0.8556], ["O", 0.2451, 0.7797, 0.9052], ["O", 0.5544, 0.9983, 0.651], ["Ti", 0.5189, 0.293, 0.679], ["O", 0.8438, 0.4071, 0.8774], ["O", 0.4263, 0.9403, 0.8029], ["O", 0.6502, 0.8831, 0.9026], ["O", 0.6013, 0.6201, 0.8071], ["O", 0.6201, 0.7159, 0.8563], ["O", 0.5237, 0.2074, 0.8097], ["Ti", 0.3104, 0.8142, 0.7762], ["O", 0.1508, 0.0052, 0.912], ["O", 0.47, 0.4998, 0.6535], ["O", 0.1608, 0.3573, 0.6544], ["O", 0.3293, 0.1569, 0.9579], ["Ti", 0.1494, 0.1524, 0.9359], ["O", 0.763, 0.1408, 0.9094], ["Ti", 0.049, 0.7736, 0.8176], ["O", 0.9974, 0.4984, 0.6547], ["Ti", 0.2224, 0.3543, 0.8316], ["O", 0.4929, 0.5521, 0.7479], ["O", 0.3412, 0.6792, 0.6534], ["O", 0.6833, 0.1561, 0.8445], ["Ti", 0.0891, 0.4977, 0.8028], ["O", 0.6134, 0.418, 0.7561], ["O", 0.5148, 0.0185, 0.9597], ["Ti", 0.4962, 0.8185, 0.6763], ["Y", 0.3081, 0.0828, 0.7944], ["O", 0.1957, 0.9336, 0.8353], ["O", 0.5928, 0.4628, 0.6982], ["O", 0.466, 0.6637, 0.6977], ["Ti", 0.3809, 0.0227, 0.7144], ["O", 0.85, 0.6976, 0.962], ["O", 0.6721, 0.9806, 0.6958], ["O", 0.9996, 0.5124, 0.9609], ["O", 0.7926, 0.1103, 0.7558], ["Ti", 0.1261, 0.6239, 0.9354], ["Ti", 0.0109, 0.3679, 0.6752], ["Ti", 0.4321, 0.3548, 0.7379], ["O", 0.3768, 0.9967, 0.7526], ["Ti", 0.8993, 0.5858, 0.8799], ["O", 0.9666, 0.5769, 0.7979], ["Ti", 0.0047, 0.6738, 0.7519], ["Y", 0.3226, 0.4918, 0.9314], ["O", 0.8228, 0.6527, 0.7691], ["Y", 0.6498, 0.0762, 0.7972], ["O", 0.0521, 0.3897, 0.7647], ["O", 0.1284, 0.8436, 0.78], ["O", 0.3113, 0.3972, 0.7105], ["O", 0.3764, 0.202, 0.7101], ["O", 0.3959, 0.4886, 0.8455]]}, "definitions": "The barrier for holes is the channel's valence edge less the insulator's, and that for electrons is the insulator's conduction edge less the channel's. By our own rule, the glass's valence edge passes over one filled level for every 20 anions, which in oxides usually puts it 0.2 to 0.7 eV under the highest, and with nitrogen can put it further. Its conduction edge passes over up to as many empty levels that are spread over fewer than ten atoms.", "run_times": ["r²SCAN and HSE06 on the channel's crystal (4 atoms): 11 s on 16 vCPUs (Intel Xeon).", "melt, quench and vibrations of the glass with PET-MAD, 6 runs (97 atoms): 1,514 to 4,468 s each on 4 vCPUs (AMD EPYC).", "r²SCAN relaxation of the glass in the DFT code, 6 runs (97 atoms): 209 to 408 s each on 16 vCPUs (AMD EPYC).", "levels of the glass in the DFT code, once with HSE06 and twice with dielectric-dependent PBE0, 6 runs (97 atoms): 216 to 552 s each on 16 vCPUs (AMD EPYC, Intel Xeon).", "melt and quench of the insulator on the channel with PET-MAD, 10 runs (291 atoms): 898 to 1,803 s each on 16 vCPUs (AMD EPYC, Intel Xeon).", "r²SCAN relaxation of the stack in the DFT code, 10 runs (381 atoms): 363 to 919 s each on 16 vCPUs (AMD EPYC, Intel Xeon)."]}